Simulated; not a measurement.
{"formula": "TaCo", "space_group": "R-3m", "property": "Bader charges", "method": {"name": "r²SCAN, with Bader's analysis of the density", "program": "our DFT code", "known_error": "In our tests on over 100 crystals, our DFT code's and VASP's mean charges of an element differed by 0.01 e in the median, and by about 0.3 e at most, in perchlorates, where our DFT code's match a calculation with all the electrons."}, "notes": ["Sites are numbered by element in the order of the structure's list, and are given only where an element's atoms differ by 0.05 e or more.", "A range is over the atoms of one site, which the magnetic order or its distortion makes unlike.", "A Bader charge is not an oxidation state: in a salt it's usually smaller, and in an alloy it also counts how the atoms share the space.", "Our own script averages the atoms' charges, and gives any maximum of the density on a bond between two like atoms of a non-metal or metalloid to those atoms.", "Electrons between the atoms, as in an electride, count as an atom's unless the density has a maximum there.", "The values leave out spin–orbit coupling.", "The remaining notes are on the crystal's structure and ground state.", "r²SCAN puts the magnetic metals Cr, Fe and Co too low in energy beside many of their compounds, so one that has been made can seem unstable, most of all where that element is among its competing phases.", "r²SCAN can give a metal moments that are too large, or that the real one lacks, and can choose the wrong order."], "caution": "The crystal's structure or ground state is in some doubt; see the notes after the results.", "values": {"mean_charges_e": {"Ta": 0.68, "Co": -0.68}, "charges_of_unlike_sites_e": {"Ta1": 0.44, "Ta2": 0.68, "Ta3": 0.86, "Ta4": 0.62, "Ta5": 0.68, "Ta6": 0.7, "Ta7": 0.68, "Co1": -0.37, "Co2": {"from": -0.8, "to": -0.73}, "Co3": {"from": -0.72, "to": -0.63}}, "mean_basin_volumes_Å3": {"Ta": 15.1, "Co": 12.8}}, "structure": {"cell": {"a": 4.905, "c": 52.236}, "sites": [["Ta", "3a", 0, 0, 0], ["Ta", "6c", 0, 0, 0.0836], ["Ta", "6c", 0, 0, 0.1721], ["Ta", "6c", 0, 0, 0.2245], ["Ta", "6c", 0, 0, 0.2743], ["Ta", "6c", 0, 0, 0.327], ["Ta", "6c", 0, 0, 0.4178], ["Co", "3b", 0, 0, 0.5], ["Co", "18h", 0.1627, 0.8373, 0.6272], ["Co", "18h", 0.1663, 0.8337, 0.5374]], "relaxed_in": "r²SCAN", "starting_structure": "a calculated one from the Materials Project"}, "ground_state": {"method": "r²SCAN", "program": "our DFT code", "energy_above_hull_meV_per_atom": 68, "magnetic_order": "ferrimagnetic"}, "notes_on_the_results": {"notes": ["The remaining notes are on the crystal's structure and ground state.", "The crystal lies 68 meV per atom above another structure of this formula, one built by analogy with a form of TaIr, in space group Pm-3m.", "In its magnetic order, a distortion strains the crystal by up to 1.7% and shifts atoms by up to 0.10 Å, which is averaged out in the structure that is given."]}, "run_times": {"this_property": ["Our DFT code, r²SCAN single point with Bader charges (26 atoms, 392 k-points, spin-polarised): 31 min on 16 vCPUs (Intel Xeon)."]}}